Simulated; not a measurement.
{"material": "Hf0.5Zr0.5O2 with Sc on 12.5% of the cation sites and compensating vacancies on 3.12% of the O sites, as a (001) film at +2% biaxial strain", "series": ["Hf0.5Zr0.5O2 with 2n Sc on cation sites and n anion vacancies, in a cell of 32 formula units, as a (001) film at +2% strain: the number n changes", "Hf0.5Zr0.5O2 with 4 X on cation sites and 2 anion vacancies, in a cell of 32 formula units, as a (001) film at +2% strain: the element X changes", "Hf0.5Zr0.5O2 with 4 Sc on cation sites and 2 anion vacancies, in a cell of 32 formula units, as a (001) film: the strain changes", "Fluorite oxides with 4 Sc on cation sites and 2 anion vacancies, in a cell of 32 formula units, as a (001) film at +2% strain: the host changes"], "method": "Plane-wave PAW DFT in our DFT code, with static nuclei, in a neutral periodic cell of 32 formula units, Hf14Zr14Sc4O62. Structures were searched with the learned potential PET-MAD, which also proposed the steps, and relaxed on r²SCAN+rVV10's forces at the k-point (¼, ¼, ¼). Values in r²SCAN, PBEsol and LDA are each relaxed again in that functional, on its own lattice, and HSE06's are single points on the r²SCAN+rVV10 structures. Energies, gaps and charges are taken on four k-points that include Γ, after a search for lower electronic states, which also tries spin in the main method, and in the others if the gap is narrow. A gap is between the last filled and the first empty level there, a defect's included. The smooth cutoff is centred at 570 eV, or 510 eV in HSE06. The film is a bulk cell with no surfaces, whose plane is held at this strain from the same composition's stress-free polar phase (positive is tensile). It can stretch and shear out of that plane. The polar phase's long axis is a, its polar and spacer layers alternate along b, and its polar axis is c. Space groups are those of the pure oxides. The starting state was tested for a plateau by relaxing its atoms further, towards 0.001 eV/Å, and then its cell if they moved, and any fall of over 0.5 meV per formula unit was kept. The reversed states and any minimum on a route weren't tested so. The cations are in one fixed quasi-random arrangement. Coordinations are Hoppe's effective ones, with their weighted bond lengths. The dopants' and vacancies' sites aren't searched again in the reversed state, so it can differ in energy. Uniform reversal is a climbing elastic band on which the rows of anions along c are held in step, as is the ions' net shift along a and b. The atoms are otherwise free. A barrier is its top over the starting state. That top wasn't tested for a second unstable direction, so a lower way may lie beside it. The polarisation is half the charge that a reversal moves along c, by Berry phases. Those phases, and the images' and the reversed state's energies, are at (¼, ¼, ¼). The steepest slope is the field along c at which the band's own path would run downhill throughout. Nothing is relaxed in a field, so it only estimates the intrinsic coercive field. Real films switch by nuclei and moving walls, at lower fields. The free path holds no atoms, and its barrier depends on the cell's size. It was searched with PET-MAD, on which its way between the saddles rests. The other methods have only the saddle that is highest in the main one.", "known_errors": ["The checks against measurements give mean differences, for r²SCAN+rVV10 unless another method is named. Our marks were set beforehand. A value's is in brackets, and changes between compositions or stresses have to be within 50% of their size, with 80% going the right way.", "The polarisation by the tetragonal route, against spontaneous ones inferred from Y-doped HfO2 films: 12% off on 3 values (mark 20%). This met our marks.", "That polarisation, against √3 times the remanent one of (111) HfO2 films with Ce, Y or Zr: 2.1 times as large on 5 values (mark 20%); the changes are 46% off; 2 of 2 go the right way. This missed our marks. A remanent value counts only the part of a film that is polar and switches.", "The steepest slope of a uniform reversal's energy against its polarisation, on the route where it's least, against the coercive fields along c of (111) HfO2 films with Ce, Y or Zr: 7.7 times as large on 5 values (mark 50%). This missed our marks. Films switch by nuclei and moving walls.", "Barriers have no measured values. Other dopants weren't checked, nor the effects of vacancies or strain.", "VASP's r²SCAN+rVV10 differs by 4% on 22 barriers (of 74 meV per formula unit on average).", "In undoped crystals, on 24 barriers (of 106 meV per formula unit on average), the differences from the RPA are 5% for r²SCAN+rVV10, 7% for r²SCAN, 5% for PBEsol, 9% for LDA and 12% for HSE06.", "The free path is searched twice, the second time harder, and the lower sound one is kept. ", "Our DFT code warns that the Berry phases' mesh is coarse, but 2×2×4 k-points changed 15 polarisations by 0.3% at most.", "Another quasi-random arrangement of the dopants changed 48 uniform barriers by 11% on average, and 37 meV per formula unit at most."], "doubts": ["Some of these results are doubtful; see the notes after them."], "starting_state": {"r²SCAN+rVV10": {"a_b_c_A": [5.32, 5.145, 5.028], "angles_deg": [89.5, 90.2, 90.0], "volume_per_cation_site_A3": 34.4, "by_element": {"Sc": {"coordination": 6.0, "bond_A": 2.145, "bader_charge_e": 2.12}, "Hf": {"coordination": 6.5, "bond_A": 2.138, "bader_charge_e": 2.73}, "Zr": {"coordination": 6.3, "bond_A": 2.145, "bader_charge_e": 2.68}, "O": {"coordination": 3.3, "bond_A": 2.143, "bader_charge_e": -1.36}}, "mean_anion_shifts_from_fluorite_A": {"tetragonal_along_a": 0.34, "polar_along_c": 0.211, "antipolar_along_c": 0.221}, "mean_stress_in_the_plane_GPa": 7.7}, "gap_eV": {"r²SCAN+rVV10": 4.02, "HSE06": 5.17}}, "uniform_reversal": {"by the tetragonal structure": {"motion": "The threefold oxygens go back through their fluorite sites, and the same layers end polar.", "barrier_meV_per_formula_unit": {"r²SCAN+rVV10": 24.7, "r²SCAN": 22.5, "PBEsol": 23.1, "LDA": 23.7, "HSE06": 22.7}, "polarisation_uC_per_cm2": {"r²SCAN+rVV10": 36.4, "r²SCAN": 33.5, "PBEsol": 37.0, "LDA": 40.3}, "steepest_slope_as_a_field_there_and_back_MV_per_cm": {"r²SCAN+rVV10": [6.7, 5.6], "r²SCAN": [6.6, 10.4], "PBEsol": [6.4, 5.6], "LDA": [6.9, 5.4]}, "reversed_state's_energy_meV_per_formula_unit": {"r²SCAN+rVV10": 6.0, "r²SCAN": 5.5, "PBEsol": 5.0, "LDA": 5.8}, "r²SCAN+rVV10": {"tetragonal_minimum": "a distorted one, in which only 33% of the Hf and Zr that could have eight bonds keep them", "anions'_mean_travel_against_the_cations_A": 0.431, "effective_charge_of_an_anion_over_that_travel_e": -1.87, "images": {"charge_switched_uC_per_cm2": [0.0, 6.0, 13.5, 22.0, 26.5, 31.2, 35.5, 40.5, 45.6, 50.5, 59.4, 66.9, 72.8], "energy_meV_per_formula_unit": [0.0, 4.5, 15.1, 21.4, 19.4, 14.7, 11.5, 15.7, 22.3, 24.5, 19.3, 10.5, 6.0], "largest_force_left_eV_per_A": 0.05}}, "top": {"r²SCAN+rVV10": {"a_b_c_A": [5.32, 5.145, 5.035], "angles_deg": [90.9, 88.9, 90.0], "volume_per_cation_site_A3": 34.44, "by_element": {"Sc": {"coordination": 5.4, "bond_A": 2.113, "bader_charge_e": 2.12}, "Hf": {"coordination": 6.1, "bond_A": 2.122, "bader_charge_e": 2.73}, "Zr": {"coordination": 6.2, "bond_A": 2.14, "bader_charge_e": 2.69}, "O": {"coordination": 3.2, "bond_A": 2.131, "bader_charge_e": -1.36}}, "mean_anion_shifts_from_fluorite_A": {"tetragonal_along_a": 0.318, "polar_along_c": -0.085, "antipolar_along_c": -0.105}, "mean_stress_in_the_plane_GPa": 6.9}, "gap_eV": {"r²SCAN+rVV10": 4.29, "HSE06": 5.45}}}, "with the layers changing roles": {"motion": "The spacer layers turn polar as the polar ones turn into spacers. Halfway is the Pbcn structure, or the tetragonal one where the antipolar shift vanishes.", "barrier_meV_per_formula_unit": {"r²SCAN+rVV10": 29.1, "r²SCAN": 21.7, "PBEsol": 27.6, "HSE06": 22.3}, "another_way": "In r²SCAN+rVV10 this band keeps an antipolar shift halfway, as the Pbcn structure does. A second band to the same state, begun by the tetragonal structure, has a barrier of 34.2 meV per formula unit.", "polarisation_uC_per_cm2": {"r²SCAN+rVV10": 37.3, "r²SCAN": 33.9, "PBEsol": 37.8, "LDA": 39.6}, "steepest_slope_as_a_field_there_and_back_MV_per_cm": {"r²SCAN+rVV10": [18.8, 12.7], "r²SCAN": [22.2, 15.1], "PBEsol": [21.2, 14.3], "LDA": [24.1, 14.0]}, "reversed_state's_energy_meV_per_formula_unit": {"r²SCAN+rVV10": 17.4, "r²SCAN": 16.7, "PBEsol": 19.0, "LDA": 22.4}, "antipolar_shift_near_halfway_A": {"r²SCAN+rVV10": 0.23, "r²SCAN": 0.24, "PBEsol": 0.23, "LDA": 0.23}, "r²SCAN+rVV10": {"note": "A structure on the way lies below both polar states, so they're only metastable against it.", "anions'_mean_travel_against_the_cations_A": 0.441, "effective_charge_of_an_anion_over_that_travel_e": -1.87, "images": {"charge_switched_uC_per_cm2": [0.0, 2.4, 5.8, 10.0, 14.8, 20.0, 25.1, 29.4, 33.7, 38.7, 44.1, 51.9, 62.2, 65.0, 69.0, 72.3, 74.6], "energy_meV_per_formula_unit": [0.0, 1.2, 4.9, 10.2, 14.9, 13.8, 5.1, -6.6, -16.5, -16.9, 4.6, 22.7, 27.6, 29.0, 24.0, 19.1, 17.4], "largest_force_left_eV_per_A": 0.06}}, "top": {"r²SCAN+rVV10": {"a_b_c_A": [5.32, 5.145, 5.048], "angles_deg": [90.3, 92.7, 90.0], "volume_per_cation_site_A3": 34.5, "by_element": {"Sc": {"coordination": 5.8, "bond_A": 2.127, "bader_charge_e": 2.12}, "Hf": {"coordination": 6.2, "bond_A": 2.117, "bader_charge_e": 2.72}, "Zr": {"coordination": 6.2, "bond_A": 2.13, "bader_charge_e": 2.68}, "O": {"coordination": 3.2, "bond_A": 2.128, "bader_charge_e": -1.36}}, "mean_anion_shifts_from_fluorite_A": {"tetragonal_along_a": 0.371, "polar_along_c": -0.175, "antipolar_along_c": 0.248}, "mean_stress_in_the_plane_GPa": 4.5}, "gap_eV": {"r²SCAN+rVV10": 3.93, "HSE06": 5.04}}}, "across the cation planes": {"motion": "The threefold oxygens go on through a plane of cations, by the Pbcm structure. That moves charge the opposite way to the other two routes.", "barrier_meV_per_formula_unit": {"r²SCAN+rVV10": 179.6, "LDA": 172.4, "HSE06": 208.6}, "polarisation_uC_per_cm2": {"r²SCAN+rVV10": 75.0, "r²SCAN": 77.1, "PBEsol": 75.3, "LDA": 72.6}, "steepest_slope_as_a_field_there_and_back_MV_per_cm": {"r²SCAN+rVV10": [18.5, 17.8], "LDA": [18.2, 17.7]}, "reversed_state's_energy_meV_per_formula_unit": {"r²SCAN+rVV10": 12.4, "r²SCAN": 10.8, "PBEsol": 11.9, "LDA": 13.4}, "no_field": "In r²SCAN and PBEsol the band takes another way, or is too irregular for one.", "r²SCAN+rVV10": {"anions'_mean_travel_against_the_cations_A": 0.807, "effective_charge_of_an_anion_over_that_travel_e": -2.06, "images": {"charge_switched_uC_per_cm2": [0.0, 9.3, 21.8, 37.3, 54.8, 74.2, 95.0, 113.7, 129.6, 141.2, 149.9], "energy_meV_per_formula_unit": [0.0, 9.1, 50.1, 108.7, 159.3, 179.4, 158.4, 104.9, 45.6, 18.5, 12.4], "largest_force_left_eV_per_A": 0.07}}, "top": {"r²SCAN+rVV10": {"a_b_c_A": [5.32, 5.145, 4.916], "angles_deg": [90.9, 90.2, 90.0], "volume_per_cation_site_A3": 33.63, "by_element": {"Sc": {"coordination": 5.7, "bond_A": 2.134, "bader_charge_e": 2.12}, "Hf": {"coordination": 6.3, "bond_A": 2.128, "bader_charge_e": 2.71}, "Zr": {"coordination": 6.2, "bond_A": 2.148, "bader_charge_e": 2.67}, "O": {"coordination": 3.2, "bond_A": 2.128, "bader_charge_e": -1.35}}, "mean_anion_shifts_from_fluorite_A": {"tetragonal_along_a": 0.323, "polar_along_c": 0.599, "antipolar_along_c": 0.6}, "mean_stress_in_the_plane_GPa": 7.9}, "gap_eV": {"r²SCAN+rVV10": 3.65, "HSE06": 4.72}}}}, "easiest_uniform_route": {"r²SCAN+rVV10": "by the tetragonal structure", "LDA": "by the tetragonal structure", "HSE06": "with the layers changing roles or by the tetragonal structure (within 2 meV)"}, "lowest_free_path_found": {"search": "PET-MAD relaxed 14 paths, towards 3 reversed states. The one that was kept, by its r²SCAN+rVV10 top, began as the route by the tetragonal structure, taken as a moving front. It has 2 high summits in PET-MAD, of which r²SCAN+rVV10 refined 1.", "barrier_meV_per_formula_unit": {"r²SCAN+rVV10": 20.6, "r²SCAN": 18.9, "PBEsol": 18.6, "LDA": 18.4, "HSE06": 18.4}, "r²SCAN+rVV10": {"barrier_eV_per_cell": 0.66, "barrier_over_the_lowest_uniform_one": 0.83, "rows_of_oxygen_at_the_top": {"under a fifth of the way": 0, "on their way": 8, "over four fifths of the way": 0}}, "top": {"r²SCAN+rVV10": {"a_b_c_A": [5.32, 5.145, 5.036], "angles_deg": [91.6, 88.9, 90.0], "volume_per_cation_site_A3": 34.44, "by_element": {"Sc": {"coordination": 5.6, "bond_A": 2.126, "bader_charge_e": 2.12}, "Hf": {"coordination": 6.2, "bond_A": 2.122, "bader_charge_e": 2.73}, "Zr": {"coordination": 6.3, "bond_A": 2.145, "bader_charge_e": 2.69}, "O": {"coordination": 3.2, "bond_A": 2.135, "bader_charge_e": -1.36}}, "mean_anion_shifts_from_fluorite_A": {"tetragonal_along_a": 0.316, "polar_along_c": -0.077, "antipolar_along_c": -0.079}, "mean_stress_in_the_plane_GPa": 6.9}, "gap_eV": {"r²SCAN+rVV10": 4.22, "HSE06": 5.38}}}, "changes": {"from": "Hf0.5Zr0.5O2 with Sc on 12.5% of the cation sites and compensating vacancies on 3.12% of the O sites, as a (001) film at 0% biaxial strain", "the barrier to uniform reversal by the tetragonal structure, in meV per formula unit": {"r²SCAN+rVV10": -1.7, "r²SCAN": -5.8, "PBEsol": -2.0, "LDA": 3.3, "HSE06": -3.6, "methods_agree_on_the_sign": "no"}, "the barrier to uniform reversal with the layers changing roles, in meV per formula unit": "Not compared, as the two cases' bands pass by different structures halfway.", "the barrier to uniform reversal across the cation planes, in meV per formula unit": {"r²SCAN+rVV10": -2.0, "LDA": -13.6, "HSE06": 3.7, "methods_agree_on_the_sign": "no among these, but there is no value in r²SCAN and PBEsol", "note": "The other case's record lists a doubt on this."}, "the barrier on the lowest free path found, in meV per formula unit": {"r²SCAN+rVV10": -2.4, "r²SCAN": -5.9, "PBEsol": -3.0, "LDA": 1.6, "HSE06": -4.8, "methods_agree_on_the_sign": "too close to tell"}, "the polarisation that reverses by the tetragonal structure, in μC/cm²": {"r²SCAN+rVV10": -5.7, "r²SCAN": -7.5, "PBEsol": -5.7, "LDA": -1.2, "methods_agree_on_the_sign": "yes"}, "the polarisation that reverses across the cation planes, in μC/cm²": {"r²SCAN+rVV10": 2.3, "r²SCAN": 3.9, "PBEsol": 2.8, "LDA": -3.3, "methods_agree_on_the_sign": "no"}}, "r²SCAN+rVV10_structure_at_the_top_by_the_tetragonal_structure": {"cell_A": [[10.64, 0.0, 0.0], [0.0, 10.29, 0.0], [0.188, -0.151, 10.066]], "fractional_positions": {"Sc": "0.9943 0.9910 0.0336; 0.2607 0.5212 0.2947; 0.5012 0.5036 0.5069; 0.5080 0.7319 0.7379", "Hf": "0.9902 0.0065 0.5222; 0.0033 0.2516 0.7761; 0.9900 0.4971 0.5171; 0.0112 0.7390 0.2772; 0.2325 0.2553 0.5146; 0.2413 0.7414 0.5313; 0.5102 0.2521 0.2795; 0.4921 0.2569 0.7521; 0.5148 0.5195 0.0027; 0.5141 0.7424 0.2692; 0.7608 0.0185 0.7699; 0.7234 0.2620 0.0151; 0.7397 0.2532 0.5217; 0.7320 0.7766 0.0031", "Zr": "0.0057 0.2422 0.2670; 0.0011 0.4940 0.0294; 0.0115 0.7447 0.7857; 0.2586 0.0004 0.2740; 0.2345 0.9967 0.7541; 0.2316 0.2187 0.0052; 0.2634 0.5047 0.7775; 0.2411 0.7392 0.0328; 0.4999 0.0218 0.0278; 0.4960 0.0017 0.5190; 0.7617 0.0064 0.2695; 0.7594 0.5101 0.2659; 0.7665 0.5244 0.7715; 0.7482 0.7555 0.5164", "O": "0.1466 0.1045 0.1431; 0.1007 0.1210 0.3927; 0.1405 0.1228 0.6388; 0.0944 0.1139 0.8930; 0.1018 0.3487 0.1197; 0.1561 0.3734 0.3810; 0.0788 0.3619 0.6237; 0.1631 0.3504 0.8686; 0.1536 0.6103 0.1577; 0.1075 0.6256 0.4111; 0.1504 0.6218 0.6608; 0.1105 0.6123 0.9072; 0.0914 0.8512 0.1349; 0.1713 0.8676 0.3897; 0.0883 0.8737 0.6393; 0.1687 0.8528 0.8798; 0.3918 0.1636 0.1383; 0.3509 0.1382 0.3955; 0.3934 0.1164 0.6522; 0.3430 0.0795 0.9012; 0.4055 0.3949 0.3623; 0.3352 0.3627 0.6439; 0.4041 0.3827 0.8983; 0.4045 0.6151 0.1462; 0.3613 0.6557 0.3969; 0.3946 0.6086 0.6421; 0.3641 0.6418 0.8944; 0.3412 0.8966 0.1037; 0.4234 0.9028 0.3563; 0.3460 0.8687 0.6425; 0.6424 0.1224 0.1445; 0.6041 0.1198 0.3984; 0.6440 0.1243 0.6503; 0.5814 0.1578 0.9023; 0.5725 0.3718 0.1252; 0.6653 0.3580 0.3664; 0.5819 0.3580 0.6138; 0.6583 0.3978 0.8825; 0.6587 0.6285 0.1314; 0.6102 0.6152 0.3836; 0.6524 0.6222 0.6372; 0.6125 0.6457 0.8846; 0.5834 0.8665 0.1224; 0.6681 0.8580 0.3657; 0.5889 0.8605 0.6127; 0.6356 0.9068 0.8821; 0.8973 0.1242 0.1496; 0.8522 0.1291 0.4006; 0.8960 0.1403 0.6449; 0.8385 0.1585 0.8882; 0.8376 0.3825 0.1207; 0.9104 0.3859 0.3718; 0.8302 0.3991 0.6199; 0.9181 0.4064 0.8672; 0.9114 0.6175 0.1554; 0.8575 0.6299 0.3954; 0.9058 0.6402 0.6443; 0.8588 0.6502 0.8988; 0.8382 0.8807 0.1292; 0.9176 0.8847 0.3787; 0.8336 0.9026 0.6210; 0.8987 0.8962 0.8750"}}, "notes_on_the_results": {"doubts": ["In r²SCAN the band across the cation planes settled on another way than in r²SCAN+rVV10, so its top (169.6 meV per formula unit) isn't counted as this route's barrier.", "In PBEsol the band across the cation planes settled on another way than in r²SCAN+rVV10, so its top (153.2 meV per formula unit) isn't counted as this route's barrier."]}, "run_times": ["tighter r²SCAN+rVV10 relaxations of the phases in our DFT code, 5 runs (94 atoms): 60 to 97 s each on 8 vCPUs (AMD EPYC 9755, Intel Xeon).", "one route's r²SCAN+rVV10 relaxations and elastic bands in our DFT code, with starts and steps from PET-MAD, 5 runs (94 atoms): 757 to 3,976 s each on 8 vCPUs (AMD EPYC 9755).", "a search for paths with PET-MAD, and its r²SCAN+rVV10 saddles in our DFT code, 2 runs (94 atoms): 1,088 to 1,764 s each on 16 vCPUs (AMD EPYC 9755).", "r²SCAN+rVV10 single points in our DFT code, with a search for lower electronic states and Bader charges (94 atoms): 1,868 s on 8 vCPUs (AMD EPYC 9755).", "the phases, bands and saddle relaxed again in r²SCAN, in our DFT code, with steps from PET-MAD (94 atoms): 5,985 s on 8 vCPUs (AMD EPYC 9755).", "tighter r²SCAN relaxations of the phases in our DFT code (94 atoms): 342 s on 8 vCPUs (AMD EPYC 9755).", "r²SCAN single points in our DFT code, with a search for lower electronic states (94 atoms): 743 s on 8 vCPUs (AMD EPYC 9755).", "the phases, bands and saddle relaxed again in PBEsol, in our DFT code, with steps from PET-MAD (94 atoms): 3,309 s on 8 vCPUs (AMD EPYC 9755).", "tighter PBEsol relaxations of the phases in our DFT code (94 atoms): 176 s on 8 vCPUs (AMD EPYC 9755).", "PBEsol single points in our DFT code, with a search for lower electronic states (94 atoms): 178 s on 8 vCPUs (AMD EPYC 9755).", "the phases, bands and saddle relaxed again in LDA, in our DFT code, with steps from PET-MAD (94 atoms): 2,018 s on 8 vCPUs (AMD EPYC 9755).", "tighter LDA relaxations of the phases in our DFT code (94 atoms): 141 s on 8 vCPUs (AMD EPYC 9755).", "LDA single points in our DFT code, with a search for lower electronic states (94 atoms): 244 s on 8 vCPUs (AMD EPYC 9755).", "HSE06 single points in our DFT code, with a search for lower electronic states (94 atoms): 66 s on one H100.", "r²SCAN+rVV10 single points in our DFT code, with a search for lower electronic states and Berry phases (94 atoms): 2,535 s on 8 vCPUs (AMD EPYC 9755).", "r²SCAN single points in our DFT code, with a search for lower electronic states and Berry phases (94 atoms): 3,157 s on 8 vCPUs (AMD EPYC 9755).", "PBEsol single points in our DFT code, with a search for lower electronic states and Berry phases (94 atoms): 788 s on 8 vCPUs (AMD EPYC 9755).", "LDA single points in our DFT code, with a search for lower electronic states and Berry phases (94 atoms): 576 s on 8 vCPUs (AMD EPYC 9755).", "r²SCAN+rVV10 single points in our DFT code, with a search for lower electronic states (94 atoms): 206 s on 8 vCPUs (AMD EPYC 9755)."]}